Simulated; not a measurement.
{"material": "TiAl₃ on β-Ga₂O₃(100)", "family": "contacts to zinc oxide and gallium oxide", "design": {"semiconductor": "beta-Ga2O3", "face": "(100)", "contact": "TiAl3"}, "name": "TiAl₃ on β-Ga₂O₃(100)", "semiconductor": "beta-Ga2O3", "semiconductor_face": "(100)", "contact": "TiAl3", "contact_structure": "D0₂₂", "contact_space_group": "I4/mmm", "spin": "none, so any magnetic order is left out", "terminating_element": null, "segregated_element": null, "method": "Periodic cells of alternating semiconductor and contact, each with two interfaces and its own orientation of the contact, which takes the strain. The learned potential PET-MAD chose each cell's endings and arrangement. The DFT code then relaxed all but the semiconductor's middle in r²SCAN (PAW, 480 eV). A barrier joins r²SCAN's Fermi level to the bulk's HSE06 band edges through the electrostatic potential in that middle. It and the interface energy are means of the cell's two interfaces. The interface energy is against the bulk semiconductor and the strained contact, whose strain energy is the learned potential's, at the chemical potentials given, which are in the middle of any range that is left free, and against the pure element for any added atoms. That with no reservoir has each cell at the potentials that favour it least, of those that the two crystals allow. A relaxation has settled once its forces are under 0.12 eV/Å and the next step promises under 0.03 eV, or once they are under 0.35 eV/Å and two steps have gained under 0.03 eV.", "check_against_measurements": {"summary": "This method failed its comparison with measurements on such contacts. Against published electron barriers of 28 contacts on ZnO and β-Ga₂O₃, it was 0.57 eV off (root mean square), and 0.28 eV too low on average. The difference between two contacts was 0.75 eV off, which is worse than the 0.25 eV of predicting none, as it makes barriers vary with the metal far more than measured ones do. Compounds and interface energies are unchecked. That comparison came before the search was made to favour stoichiometric faces, and a rerun of most of its cases was still worse than predicting none. The calculated gaps of ZnO and β-Ga₂O₃ are only 2.50 and 4.19 eV, against a measured 3.35 (as quoted in Allen's thesis, University of Canterbury, 2008) and 4.88 (as quoted by Mock et al., Physical Review B 96, 245205, 2017), so hole barriers are probably too low. So these values are this method's, and aren't known to be a real contact's.", "properties": {}}, "notes": ["every interface is clean and at 0 K; the search lets the outer 3 to 4 Å of each crystal mix, which for a reactive metal can take up most or all of the contact, as that may be only 11 Å thick", "the search is short and can miss the lowest arrangement, and the barriers have no image lowering or band bending", "the k-mesh is shifted to leave out the zone's centre, so states at a band's very edge aren't sampled; a negative barrier means that the Fermi level lies in the band, and its size is rough", "in choosing the cells, any more or less O than a stoichiometric face has was priced at whichever end of the semiconductor's range of chemical potentials favours it least"], "caution": "Some of these results are doubtful; see the notes after them.", "electron_barrier_eV": 0.09, "hole_barrier_eV": 4.09, "hse06_band_gap_eV": 4.19, "interface_energy_J_per_m2": -2.25, "interface_energy_with_no_reservoir_J_per_m2": 0.22, "values_are": "means over the cells", "cells_without_a_result": 0, "barrier_standard_error_eV": 0.27, "barrier_standard_error_is": "from the 0.27 eV by which such a contact's cells usually scatter", "chemical_potentials_against_the_elements_eV": {"Ga": -2.61, "O": -1.74, "Ti": -0.87, "Al": -0.29}, "cells": [{"contact_face": "(001)", "contact_strains_percent": [0.5, -3.9], "area_angstrom2": 70.6, "formula": "Al54Ga62O104Ti15", "electron_barrier_eV": 0.09, "hole_barrier_eV": 4.09, "interface_energy_J_per_m2": -2.25, "rough_electron_barriers_at_the_semiconductors_upper_and_lower_faces_from_the_field_in_its_middle_eV": [0.31, -0.13], "k_mesh": [4, 4, 1], "largest_force_eV_per_angstrom": 0.101, "relaxation_settled": true, "thickest_mixed_layer_angstrom": 2.9, "contact_atoms": 69, "contact_atoms_over_3.6_angstrom_from_the_semiconductors": 39, "structure_from_the_learned_potential": {"lattice_angstrom": [[6.077, 5.808, 0.0], [-6.077, 5.808, 0.0], [-2.837, -2.185, 40.437]], "species": ["Ti", "Al", "Ti", "Al", "Al", "Al", "Ti", "Ti", "Ti", "Al", "Ga", "Al", "Al", "Al", "Al", "Al", "Al", "Al", "O", "O", "O", "O", "O", "O", "O", "Ga", "O", "Al", "Al", "Ga", "Ga", "Ga", "O", "O", "O", "O", "O", "O", "O", "O", "Ga", "Ga", "Ga", "Ga", "Ga", "Ga", "O", "Ga", "Ga", "O", "O", "O", "O", "O", "O", "O", "O", "O", "O", "O", "O", "O", "O", "O", "Ga", "Ga", "Ga", "Ga", "Ga", "Ga", "Ga", "Ga", "O", "O", "O", "O", "O", "O", "O", "O", "Ga", "Ga", "Ga", "Ga", "Ga", "Ga", "Ga", "Ga", "O", "O", "O", "O", "O", "O", "O", "O", "O", "O", "O", "O", "O", "O", "O", "O", "Ga", "Ga", "Ga", "Ga", "Ga", "Ga", "Ga", "Ga", "O", "O", "O", "O", "O", "O", "O", "O", "Ga", "Ga", "Ga", "Ga", "Ga", "Ga", "Ga", "Ga", "O", "O", "O", "O", "O", "O", "O", "O", "O", "O", "O", "O", "O", "O", "O", "O", "Ga", "Ga", "Ga", "Ga", "Ga", "Ga", "Ga", "Ga", "O", "O", "O", "O", "O", "O", "O", "O", "Ga", "Ga", "Ga", "Ga", "Ga", "Ga", "O", "Ga", "O", "O", "O", "O", "Ga", "O", "O", "O", "Al", "Al", "O", "O", "Ga", "O", "O", "O", "O", "O", "Al", "Al", "Al", "Al", "O", "Al", "Al", "Al", "Al", "Ti", "Ti", "Al", "Al", "Ti", "Al", "Ti", "Al", "Al", "Ti", "Al", "Al", "Al", "Al", "Al", "Al", "Al", "Al", "Al", "Al", "Al", "Al", "Al", "Al", "Al", "Ti", "Ti", "Ti", "Ti", "Ti", "Al", "Al", "Al", "Al", "Al", "Al", "Al", "Al", "Al", "Al"], "cartesian_positions_angstrom": [[4.288, 7.193, -14.912], [1.842, 6.064, -14.987], [-4.146, 5.999, -14.907], [-2.96, 3.708, -14.989], [-1.71, 7.115, -14.849], [-0.517, 10.748, -14.873], [0.653, 8.441, -14.839], [3.11, 3.677, -14.793], [-0.497, 4.796, -14.792], [0.667, 2.452, -14.755], [3.852, 5.632, -12.917], [1.494, 4.365, -12.831], [-4.501, 4.461, -12.758], [-1.442, 2.958, -12.772], [-1.146, 8.938, -12.727], [-3.514, 7.33, -12.653], [1.957, 7.606, -12.639], [-0.686, 6.003, -12.308], [-3.116, 3.184, -11.888], [-1.774, 7.5, -11.704], [-1.226, 10.267, -11.502], [0.841, 6.83, -11.463], [1.574, 1.681, -11.15], [1.348, 4.312, -11.043], [-1.594, 5.153, -10.962], [0.09, 2.917, -10.871], [-4.702, 4.697, -10.825], [-2.969, 4.201, -10.346], [-0.287, 10.253, -10.057], [1.43, 5.827, -9.95], [-1.667, 6.81, -9.798], [-4.653, 6.425, -9.732], [2.953, 5.947, -9.054], [-3.087, 5.742, -9.048], [5.952, 5.851, -9.006], [-2.978, 3.03, -9.004], [-0.054, 8.875, -8.956], [-0.123, 6.168, -8.949], [0.141, 2.807, -8.959], [-2.777, 8.406, -8.946], [-1.429, 2.894, -7.919], [1.714, 2.934, -7.918], [1.554, 8.729, -7.914], [-1.471, 8.763, -7.665], [3.025, 5.822, -7.179], [0.002, 5.751, -7.057], [1.532, 4.536, -7.1], [6.051, 5.774, -7.026], [-3.038, 5.679, -6.996], [-1.495, 4.514, -7.061], [-4.578, 4.528, -7.041], [4.536, 4.586, -6.948], [-4.525, 7.128, -6.98], [4.574, 7.175, -6.913], [1.506, 7.201, -6.912], [-1.517, 7.125, -6.841], [-3.05, 5.95, -5.073], [0.026, 0.161, -5.078], [0.017, 5.945, -5.091], [3.029, 5.963, -5.108], [-3.038, 8.578, -4.931], [0.0, 2.77, -4.931], [0.0, 8.578, -4.931], [3.038, 8.578, -4.931], [-1.519, 7.369, -4.864], [1.519, 1.561, -4.864], [1.519, 7.369, -4.864], [-1.519, 1.561, -4.864], [-3.038, 4.38, -4.054], [0.0, 10.188, -4.054], [0.0, 4.38, -4.054], [3.038, 4.38, -4.054], [-1.519, 4.423, -3.02], [-4.557, 4.423, -3.02], [1.519, 4.423, -3.02], [4.557, 4.423, -3.02], [-1.519, 7.234, -2.931], [-4.557, 7.234, -2.931], [1.519, 7.234, -2.931], [4.557, 7.234, -2.931], [0.0, 7.276, -1.897], [-3.038, 7.276, -1.897], [3.038, 7.276, -1.897], [0.0, 1.469, -1.897], [-1.519, 4.288, -1.087], [1.519, 10.096, -1.087], [1.519, 4.288, -1.087], [-1.519, 10.096, -1.087], [0.0, 3.079, -1.02], [-3.038, 3.079, -1.02], [3.038, 3.079, -1.02], [0.0, 8.886, -1.02], [0.0, 5.69, -0.913], [-3.038, 5.69, -0.913], [3.038, 5.69, -0.913], [0.0, 11.498, -0.913], [-1.519, 4.504, 0.913], [-4.557, 4.504, 0.913], [1.519, 4.504, 0.913], [4.557, 4.504, 0.913], [-1.519, 7.116, 1.02], [-4.557, 7.116, 1.02], [1.519, 7.116, 1.02], [4.557, 7.116, 1.02], [0.0, 5.907, 1.087], [-3.038, 5.907, 1.087], [3.038, 5.907, 1.087], [0.0, 0.099, 1.087], [-1.519, 2.918, 1.897], [1.519, 8.726, 1.897], [1.519, 2.918, 1.897], [-1.519, 8.726, 1.897], [0.0, 2.961, 2.931], [-3.038, 2.961, 2.931], [3.038, 2.961, 2.931], [0.0, 8.769, 2.931], [0.0, 5.772, 3.02], [-3.038, 5.772, 3.02], [3.038, 5.772, 3.02], [0.0, 11.58, 3.02], [1.519, 5.814, 4.054], [-1.519, 5.814, 4.054], [4.557, 5.814, 4.054], [-4.557, 5.814, 4.054], [0.0, 2.826, 4.864], [3.038, 8.634, 4.864], [-3.038, 8.634, 4.864], [0.0, 8.634, 4.864], [1.519, 1.616, 4.931], [-1.519, 1.616, 4.931], [-1.519, 7.424, 4.931], [1.519, 7.424, 4.931], [1.519, 4.229, 5.065], [-1.521, 4.239, 5.074], [-1.52, 10.037, 5.064], [1.522, 10.046, 5.073], [-3.027, 3.068, 6.884], [-0.016, 8.855, 6.901], [0.01, 3.048, 6.906], [3.032, 3.024, 6.922], [3.035, 5.627, 6.962], [-0.007, 5.643, 7.001], [0.007, 11.45, 7.009], [-3.035, 5.67, 7.078], [4.551, 4.43, 7.031], [-4.549, 4.459, 7.036], [1.517, 4.427, 7.042], [-1.521, 4.456, 7.051], [3.045, 7.257, 7.749], [-0.048, 7.258, 7.832], [0.05, 1.454, 7.842], [-3.051, 7.283, 7.958], [1.527, 7.276, 8.804], [4.556, 7.264, 8.82], [-1.5, 7.302, 8.988], [1.487, 1.496, 9.005], [-1.554, 10.144, 9.004], [1.525, 10.113, 9.003], [1.531, 4.343, 9.026], [-1.493, 4.35, 9.052], [-0.015, 10.043, 9.955], [-3.04, 4.449, 10.044], [0.029, 4.283, 10.046], [3.033, 4.442, 10.075], [1.595, 7.372, 10.654], [4.495, 7.309, 10.674], [-3.068, 6.05, 10.945], [-1.628, 7.406, 10.936], [3.05, 8.615, 10.979], [3.049, 6.08, 10.982], [0.039, 8.493, 10.995], [-0.073, 2.658, 11.016], [1.576, 1.573, 10.999], [-3.065, 8.686, 11.082], [0.234, 5.879, 11.083], [5.962, 5.732, 11.096], [0.255, 11.313, 12.815], [0.064, 6.051, 12.842], [-1.409, 6.988, 12.883], [-4.838, 6.94, 12.999], [-1.414, 3.404, 13.413], [0.25, 4.44, 13.468], [1.368, 10.162, 13.579], [1.154, 7.194, 13.656], [4.793, 5.637, 13.701], [2.745, 3.027, 14.147], [-1.912, 7.583, 14.468], [0.894, 8.778, 14.578], [-3.126, 4.682, 14.6], [3.816, 4.466, 14.682], [-0.873, 9.061, 14.737], [-4.407, 7.082, 14.751], [-1.243, 1.364, 14.771], [1.172, 3.816, 14.844], [2.102, 6.57, 15.092], [-2.319, 6.163, 16.819], [2.691, 8.475, 16.844], [-0.911, 3.957, 16.891], [-4.684, 5.02, 16.947], [0.285, 1.641, 16.959], [0.225, 7.17, 17.033], [-0.914, 9.529, 16.997], [4.034, 6.121, 17.094], [2.714, 2.679, 17.119], [1.608, 4.994, 17.096], [0.889, 3.268, 19.147], [5.754, 5.583, 19.132], [-1.555, 7.869, 19.124], [-2.786, 4.426, 19.036], [2.119, 6.748, 19.12], [3.346, 4.415, 19.182], [-4.005, 6.727, 19.114], [0.867, 9.051, 19.097], [-0.338, 5.553, 19.145], [-1.524, 2.134, 19.094], [1.495, 4.996, 21.291], [0.274, 1.512, 21.301], [-0.941, 9.65, 21.287], [-2.164, 6.147, 21.265], [2.702, 8.489, 21.254], [0.274, 7.321, 21.266], [-0.945, 3.83, 21.275], [3.929, 6.178, 21.28], [2.704, 2.662, 21.284], [-4.585, 5.0, 21.27], [-0.343, 5.591, 23.398], [-1.555, 2.07, 23.457], [3.314, 4.427, 23.424], [-3.979, 6.741, 23.458], [0.896, 9.07, 23.418], [2.117, 6.741, 23.432], [0.878, 3.259, 23.444], [5.745, 5.572, 23.459], [-1.561, 7.912, 23.409], [-2.77, 4.415, 23.446]]}, "structure_relaxed_in_r2scan": {"lattice_angstrom": [[6.077, 5.808, 0.0], [-6.077, 5.808, 0.0], [-2.826, -2.171, 40.4]], "species": ["Ti", "Al", "Ti", "Al", "Al", "Al", "Ti", "Ti", "Ti", "Al", "Ga", "Al", "Al", "Al", "Al", "Al", "Al", "Al", "O", "O", "O", "O", "O", "O", "O", "Ga", "O", "Al", "Al", "Ga", "Ga", "Ga", "O", "O", "O", "O", "O", "O", "O", "O", "Ga", "Ga", "Ga", "Ga", "Ga", "Ga", "O", "Ga", "Ga", "O", "O", "O", "O", "O", "O", "O", "O", "O", "O", "O", "O", "O", "O", "O", "Ga", "Ga", "Ga", "Ga", "Ga", "Ga", "Ga", "Ga", "O", "O", "O", "O", "O", "O", "O", "O", "Ga", "Ga", "Ga", "Ga", "Ga", "Ga", "Ga", "Ga", "O", "O", "O", "O", "O", "O", "O", "O", "O", "O", "O", "O", "O", "O", "O", "O", "Ga", "Ga", "Ga", "Ga", "Ga", "Ga", "Ga", "Ga", "O", "O", "O", "O", "O", "O", "O", "O", "Ga", "Ga", "Ga", "Ga", "Ga", "Ga", "Ga", "Ga", "O", "O", "O", "O", "O", "O", "O", "O", "O", "O", "O", "O", "O", "O", "O", "O", "Ga", "Ga", "Ga", "Ga", "Ga", "Ga", "Ga", "Ga", "O", "O", "O", "O", "O", "O", "O", "O", "Ga", "Ga", "Ga", "Ga", "Ga", "Ga", "O", "Ga", "O", "O", "O", "O", "Ga", "O", "O", "O", "Al", "Al", "O", "O", "Ga", "O", "O", "O", "O", "O", "Al", "Al", "Al", "Al", "O", "Al", "Al", "Al", "Al", "Ti", "Ti", "Al", "Al", "Ti", "Al", "Ti", "Al", "Al", "Ti", "Al", "Al", "Al", "Al", "Al", "Al", "Al", "Al", "Al", "Al", "Al", "Al", "Al", "Al", "Al", "Ti", "Ti", "Ti", "Ti", "Ti", "Al", "Al", "Al", "Al", "Al", "Al", "Al", "Al", "Al", "Al"], "cartesian_positions_angstrom": [[4.263, 7.179, -14.918], [1.84, 6.044, -14.999], [-4.122, 5.976, -14.902], [-2.949, 3.693, -15.034], [-1.696, 7.11, -14.888], [-0.524, 10.744, -14.849], [0.669, 8.428, -14.816], [3.107, 3.638, -14.757], [-0.492, 4.787, -14.783], [0.659, 2.42, -14.779], [3.853, 5.623, -12.908], [1.47, 4.357, -12.824], [-4.494, 4.442, -12.8], [-1.446, 2.962, -12.803], [-1.172, 8.938, -12.724], [-3.536, 7.357, -12.696], [1.949, 7.569, -12.666], [-0.722, 6.008, -12.362], [-3.106, 3.14, -11.891], [-1.783, 7.486, -11.679], [-1.243, 10.215, -11.454], [0.828, 6.837, -11.45], [1.568, 1.689, -11.16], [1.32, 4.295, -11.029], [-1.609, 5.147, -10.954], [0.049, 2.899, -10.86], [-4.68, 4.667, -10.812], [-2.952, 4.142, -10.381], [-0.271, 10.235, -10.054], [1.436, 5.822, -9.982], [-1.644, 6.764, -9.842], [-4.62, 6.388, -9.791], [2.927, 5.955, -9.021], [-3.072, 5.774, -9.01], [6.001, 5.836, -8.991], [-2.98, 3.048, -8.971], [-0.047, 8.88, -8.916], [-0.114, 6.159, -8.933], [0.126, 2.821, -8.921], [-2.812, 8.428, -8.895], [-1.431, 2.902, -7.903], [1.694, 2.942, -7.908], [1.555, 8.731, -7.896], [-1.484, 8.767, -7.672], [3.024, 5.811, -7.177], [0.002, 5.747, -7.059], [1.527, 4.536, -7.042], [6.06, 5.777, -7.033], [-3.037, 5.696, -7.003], [-1.5, 4.516, -7.016], [-4.57, 4.526, -6.995], [4.542, 4.588, -6.92], [-4.533, 7.139, -6.912], [4.571, 7.175, -6.886], [1.508, 7.206, -6.875], [-1.511, 7.133, -6.813], [-3.044, 5.956, -5.043], [0.016, 0.165, -5.046], [0.016, 5.954, -5.058], [3.03, 5.972, -5.066], [-3.038, 8.578, -4.931], [0.0, 2.77, -4.931], [0.0, 8.578, -4.931], [3.038, 8.578, -4.931], [-1.519, 7.369, -4.864], [1.519, 1.561, -4.864], [1.519, 7.369, -4.864], [-1.519, 1.561, -4.864], [-3.038, 4.38, -4.054], [0.0, 10.188, -4.054], [0.0, 4.38, -4.054], [3.038, 4.38, -4.054], [-1.519, 4.423, -3.02], [-4.557, 4.423, -3.02], [1.519, 4.423, -3.02], [4.557, 4.423, -3.02], [-1.519, 7.234, -2.931], [-4.557, 7.234, -2.931], [1.519, 7.234, -2.931], [4.557, 7.234, -2.931], [0.0, 7.276, -1.897], [-3.038, 7.276, -1.897], [3.038, 7.276, -1.897], [0.0, 1.469, -1.897], [-1.519, 4.288, -1.087], [1.519, 10.096, -1.087], [1.519, 4.288, -1.087], [-1.519, 10.096, -1.087], [0.0, 3.079, -1.02], [-3.038, 3.079, -1.02], [3.038, 3.079, -1.02], [0.0, 8.886, -1.02], [0.0, 5.69, -0.913], [-3.038, 5.69, -0.913], [3.038, 5.69, -0.913], [0.0, 11.498, -0.913], [-1.519, 4.504, 0.913], [-4.557, 4.504, 0.913], [1.519, 4.504, 0.913], [4.557, 4.504, 0.913], [-1.519, 7.116, 1.02], [-4.557, 7.116, 1.02], [1.519, 7.116, 1.02], [4.557, 7.116, 1.02], [0.0, 5.907, 1.087], [-3.038, 5.907, 1.087], [3.038, 5.907, 1.087], [0.0, 0.099, 1.087], [-1.519, 2.918, 1.897], [1.519, 8.726, 1.897], [1.519, 2.918, 1.897], [-1.519, 8.726, 1.897], [0.0, 2.961, 2.931], [-3.038, 2.961, 2.931], [3.038, 2.961, 2.931], [0.0, 8.769, 2.931], [0.0, 5.772, 3.02], [-3.038, 5.772, 3.02], [3.038, 5.772, 3.02], [0.0, 11.58, 3.02], [1.519, 5.814, 4.054], [-1.519, 5.814, 4.054], [4.557, 5.814, 4.054], [-4.557, 5.814, 4.054], [0.0, 2.826, 4.864], [3.038, 8.634, 4.864], [-3.038, 8.634, 4.864], [0.0, 8.634, 4.864], [1.519, 1.616, 4.931], [-1.519, 1.616, 4.931], [-1.519, 7.424, 4.931], [1.519, 7.424, 4.931], [1.516, 4.223, 5.037], [-1.522, 4.229, 5.043], [-1.521, 10.032, 5.035], [1.52, 10.04, 5.045], [-3.029, 3.06, 6.864], [-0.016, 8.858, 6.869], [0.002, 3.043, 6.885], [3.029, 3.027, 6.89], [3.033, 5.645, 6.928], [-0.009, 5.65, 6.956], [-0.002, 11.468, 6.973], [-3.036, 5.674, 7.023], [4.548, 4.442, 7.034], [-4.556, 4.469, 7.041], [1.517, 4.434, 7.047], [-1.521, 4.456, 7.058], [3.049, 7.256, 7.786], [-0.049, 7.257, 7.83], [0.032, 1.454, 7.878], [-3.054, 7.275, 7.955], [1.514, 7.28, 8.796], [4.548, 7.26, 8.856], [-1.503, 7.303, 8.955], [1.495, 1.489, 8.979], [-1.559, 10.152, 8.974], [1.512, 10.144, 8.977], [1.527, 4.369, 8.996], [-1.5, 4.366, 9.02], [-0.025, 10.055, 9.953], [-3.047, 4.453, 10.035], [0.023, 4.296, 10.036], [3.03, 4.444, 10.066], [1.57, 7.359, 10.67], [4.492, 7.314, 10.764], [-3.061, 6.065, 10.893], [-1.616, 7.396, 10.952], [3.014, 8.618, 10.916], [3.016, 6.074, 10.956], [0.027, 8.492, 10.945], [-0.034, 2.659, 10.924], [1.587, 1.582, 11.044], [-3.05, 8.684, 11.04], [0.179, 5.887, 11.068], [5.926, 5.718, 11.099], [0.211, 11.305, 12.83], [0.019, 6.003, 12.857], [-1.418, 7.005, 12.874], [-4.834, 6.919, 12.946], [-1.526, 3.32, 13.27], [0.235, 4.375, 13.407], [1.338, 10.148, 13.541], [1.137, 7.179, 13.593], [4.738, 5.608, 13.701], [2.737, 2.994, 14.13], [-1.879, 7.575, 14.496], [0.902, 8.778, 14.575], [-3.122, 4.674, 14.553], [3.78, 4.442, 14.722], [-0.868, 9.067, 14.733], [-4.377, 7.124, 14.696], [-1.235, 1.362, 14.751], [1.104, 3.81, 14.831], [2.097, 6.584, 15.025], [-2.316, 6.16, 16.779], [2.711, 8.474, 16.768], [-0.877, 3.962, 16.901], [-4.67, 5.002, 16.923], [0.321, 1.63, 16.922], [0.244, 7.157, 16.984], [-0.913, 9.535, 16.952], [4.062, 6.141, 17.081], [2.747, 2.672, 17.105], [1.688, 4.993, 17.026], [0.92, 3.262, 19.111], [5.778, 5.586, 19.116], [-1.537, 7.861, 19.106], [-2.765, 4.422, 19.018], [2.14, 6.749, 19.078], [3.372, 4.411, 19.158], [-3.977, 6.728, 19.097], [0.879, 9.046, 19.052], [-0.304, 5.559, 19.122], [-1.501, 2.129, 19.078], [1.512, 4.996, 21.246], [0.297, 1.516, 21.277], [-0.921, 9.648, 21.245], [-2.149, 6.146, 21.234], [2.72, 8.484, 21.202], [0.288, 7.319, 21.225], [-0.934, 3.825, 21.229], [3.955, 6.175, 21.246], [2.724, 2.665, 21.261], [-4.571, 4.996, 21.233], [-0.328, 5.584, 23.335], [-1.544, 2.068, 23.402], [3.326, 4.414, 23.377], [-3.957, 6.746, 23.415], [0.912, 9.066, 23.358], [2.128, 6.733, 23.378], [0.897, 3.255, 23.402], [5.757, 5.571, 23.416], [-1.542, 7.912, 23.359], [-2.757, 4.405, 23.374]]}}], "notes_on_the_results": {"notes": ["in cell 1 one or more of the contact's atoms have at least four O neighbours, as in their oxide, which the mixed layer's thickness can miss; the barrier is that of this reacted interface", "in cell 1 the two interfaces together hold much more O than the semiconductor's formula gives, as the search could add and remove atoms; a real contact with less O to draw on could have another barrier", "at electron barriers under 0.31 eV the Fermi level is inside r²SCAN's own conduction band, whose electrons may hold the barrier up", "in its cell the two crystals have mixed, so the interface isn't abrupt: the barrier there is that of the mixed layer found, and not of the contact's own crystal and face, and the interface energy includes the heat of that reaction, as far as this thin cell and short search let it go", "the search could add or remove atoms at the chemical potentials given, as if from a reservoir, and the interface energy includes what that gained; had the two crystals been their only source, with pure elements left over, the same cells would give 0.22 J/m², or less if those elements reacted in turn", "the valence edge is the highest level on the k-mesh, without spin–orbit coupling, so the gap and the hole barrier may be a little over this method's converged values"]}, "run_times": ["structure search with the learned potential PET-MAD (235 atoms): 1,072 s on 16 vCPUs (AMD EPYC).", "r²SCAN relaxation (235 atoms): 359 s on 16 vCPUs (AMD EPYC).", "r²SCAN single point (235 atoms): 2,387 s on 16 vCPUs (AMD EPYC)."]}